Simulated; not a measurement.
{"formula": "CsRb2Br3", "space_group": "Immm", "property": "relaxed structure and formation energy", "method": {"name": "r²SCAN+rVV10", "program": "dft"}, "notes": ["A learned potential took the relaxation's first steps, and DFT finished it. No distortion of lower symmetry was looked for, except any that an order of spins or orbitals brings, so the crystal may be unstable against one.", "The hull is built from a list of measured and predicted phases of these elements, in the same method. Most of those were relaxed by a learned potential and then loosely by DFT, which in a few left the potential's cell as it was.", "A label such as Br1 counts that element's sites, in the structure's order.", "The formation energy is relative to bcc Cs, bcc Rb and solid Br₂.", "The gap of a halide in r²SCAN+rVV10 is typically 25 to 35% too narrow, by our tests."], "values": {"formation_energy_eV_per_atom": -1.988, "energy_above_hull_meV_per_atom": 22, "cohesive_energy_eV_per_atom": 3.14, "band_gap_eV": 4.83, "gap_is_direct": true, "least_direct_gap_eV": 4.83, "density_g_per_cm3": 3.54, "volume_Å3_per_atom": 42.49, "magnetic_order": "none", "dimensions_of_bonding": 3, "is_polar": false, "nearest_neighbours_Å": {"Rb–Br": 3.41, "Cs–Br": 3.5}, "neighbours": {"Cs": "6 Br (2 at 3.50 and 4 at 3.58 Å) [CsBr₆ octahedron, angles 87 to 93°]", "Rb": "6 Br (2 at 3.41, 2 at 3.47 and 2 at 3.50 Å) [RbBr₆ octahedron]", "Br1": "4 Rb at 3.47 Å and 2 Cs at 3.50 Å", "Br2": "4 Rb (2 at 3.41 and 2 at 3.50 Å) and 2 Cs at 3.58 Å"}, "lowest_mixture_of_other_formulas": [{"formula": "RbBr", "space_group": "Pm-3m", "share_of_atoms": 0.667, "formation_energy_eV_per_atom": -1.985, "structure_is_from": "the Materials Project"}, {"formula": "CsBr", "space_group": "Pm-3m", "share_of_atoms": 0.333, "formation_energy_eV_per_atom": -2.06, "structure_is_from": "the Materials Project"}], "energy_above_that_mixture_meV_per_atom": 22}, "structure": {"cell": {"a": 4.913, "b": 6.996, "c": 14.832}, "sites": [["Cs", "2a", 0, 0, 0], ["Rb", "4i", 0, 0, 0.3349], ["Br", "2d", 0.5, 0, 0.5], ["Br", "4j", 0.5, 0, 0.1759]], "relaxed_in": "r²SCAN+rVV10", "before_relaxation": {"source": "a calculated one from the Alexandria database", "space_group": "Immm", "cell": {"a": 5.032, "b": 7.133, "c": 15.121}, "sites": [["Cs", "2a", 0, 0, 0], ["Rb", "4i", 0, 0, 0.3341], ["Br", "2d", 0.5, 0, 0.5], ["Br", "4j", 0.5, 0, 0.1746]]}}, "notes_on_the_results": {"notes": ["The RbBr in the mixture lies 3 meV per atom below its usual form, which is in space group Fm-3m (COD 9009737).", "Another structure of this formula, one from OQMD in space group P-3m1, lies 3 meV per atom below the crystal, which counts as a tie, and its volume is about 2% larger.", "No moments survive from a start with parallel spins.", "The band gap is direct, at Γ."], "on_the_method": {"known_error": "On compounds with a large volume per atom in our tests, it missed measured formation enthalpies by 0.06 eV per atom and volumes by 1.7% on average. Its competing phases and elements may have used any of our builds. Put on one zero, their energies agreed within 0.13 meV per atom in nine of ten, but about one magnetic run in fifty ended in another state."}}, "run_times": {"relaxation_and_ground_state": ["The learned potential PET-MAD, first guess at the structure, which DFT may not use (6 atoms): 9 s on 4 vCPUs (AMD EPYC).", "r²SCAN+rVV10 single point (6 atoms, 48 k-points, spin-polarised): 15 s on 4 vCPUs (Intel Xeon).", "r²SCAN+rVV10 relaxation (6 atoms, 48 k-points, 5 steps): 15 s on 4 vCPUs (Intel Xeon).", "r²SCAN+rVV10 relaxation (6 atoms, 144 k-points, 2 steps): 8 s on 16 vCPUs (Intel Xeon).", "r²SCAN+rVV10 single point with band energies, 2 runs (6 atoms, 48 k-points): 13 s (bands at 42 k-points) and 13 s (bands at 16 k-points) on 4 vCPUs (Intel Xeon).", "Together these used 6.5 vCPU-minutes."]}}